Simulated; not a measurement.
{"material": "A free film of antipolar orthorhombic (Pbca) HfO2 with (010) faces, 6 layers of cations thick, at its crystal's own lattice, bare", "series": ["A free film of HfO2, about 1.5 nm thick, at its crystal's own lattice, bare. What changes is the phase and its face.", "A free film of HfO2 with faces that come from the fluorite cube's {100}, 6 layers of cations thick, at its crystal's own lattice, bare. What changes is the phase and its face.", "A free film of a compound in the phase antipolar orthorhombic (Pbca) with (010) faces, 6 layers of cations thick, at its crystal's own lattice, bare. What changes is the compound.", "A free film of antipolar orthorhombic (Pbca) HfO2 with (010) faces, at its crystal's own lattice, bare. What changes is the thickness.", "A free film of antipolar orthorhombic (Pbca) HfO2 with (010) faces, 6 layers of cations thick, bare. What changes is the strain.", "A free film of antipolar orthorhombic (Pbca) HfO2 with (010) faces, 6 layers of cations thick, at its crystal's own lattice, with both faces ended alike. What changes is the ending."], "method": "Plane-wave PAW DFT in VASP 6.6.1, with static nuclei and a 600 eV cutoff, on a neutral periodic film of Hf24O48 with 14 Å of vacuum and a dipole correction. It was cut from the crystal's r²SCAN+rVV10 structure (indexed on a cell of 9.976, 5.215 and 5.042 Å at 90.0°, 90.0° and 90.0°), with a face of 5.042 × 9.976 Å at 90.0°. Energies are on a 2×1 k-mesh that is shifted off Γ. Levels are on a 2×2 one with Γ, which can miss a band's edge, and so are HSE06's energies, as differences from r²SCAN+rVV10's. One-shot HSE06 is HSE06's energy and levels on r²SCAN+rVV10's orbitals, without self-consistency. There is no vibrational energy, substrate or electrode. The learned potential PET-MAD, with an electrostatic term of ours, relaxed 1823 arrangements of a face on 5 cuts of the crystal, with the inside held, and then 84 whole films. It also relaxed 19 starts made from the forms that like films take at another thickness or strain, in a smaller cell or in a like compound. With steps from PET-MAD, r²SCAN+rVV10 relaxed 4 structures, and this is the lowest that keeps the phase. The others ended +0.06, +0.08 and -0.45 eV from it. No larger cell was searched, and no other phase unless this film or a like one fell into it. Every atom was free, with no symmetry. The other functionals' values are single points on that structure and on its crystal's. By our own marks, a film keeps its phase if at most a twentieth of its middle layers' bonds break, as few are new, and as vectors they lie within 0.35 Å of the crystal's on average. A bond that moves by over 1.2 Å counts as broken.", "known_errors": ["r²SCAN+rVV10's bare surface energies, as means over Wulff shapes, against 17 measured on oxides, nearly all by calorimetry on powders: 28% off on average (our mark is 25%), and 7 are too large in size; the changes between them are 79% off (mark 50%), and 37 of 49 go the right way. This missed our marks. The measurements disagree too: monoclinic ZrO2 has 3.45 J/m² by its heat of solution (Radha et al., 2009), and 1.93 by that of adsorbing water (Drazin and Castro, 2015).", "r²SCAN+rVV10's shifts of the outer atoms, against 18 from diffraction on TiO2, Al2O3, MgO and ZnO: 64% off on average (our mark is 40%), and 12 are too large in size; 16 of 18 have the right sign. This missed our marks.", "The crystals' ionisation energies in HSE06, one-shot or self-consistent, against 9 from photoemission on oxides and GaN: 7% off on average (our mark is 10%), and 3 are too large in size; the changes between them are 71% off (mark 50%), and 24 of 27 go the right way. This missed our marks.", "A search with twice the effort, from another seed, found a lower form, by over 0.02 J/m², in 0 of 40 bare films that keep their phase. The largest gain was 0.00 J/m², or 0% of their mean surface energy.", "The records give the forms so found, but a film with no such start may have missed as much.", "In PBEsol, Quantum ESPRESSO's energies for each area differ from VASP's by 1.1% on average, in 82 of our bare films.", "On average over the 348 of our bare HfO2 films that had both, one-shot HSE06 differs from self-consistent HSE06 by 0.3% in the energy for each area, +0.05 eV (+0.6%) in the ionisation energy and +0.13 eV (+2.5%) in the gap.", "Another code, our DFT code, with its own PAW files, puts the polar, antipolar and tetragonal crystals' r²SCAN+rVV10 energies over the monoclinic's within 2.1 meV per cation of VASP's, and within 3.5%."], "doubts": ["Some of these results are doubtful; see the notes after them."], "thickness_at_the_crystal's_density_nm": 1.56, "r²SCAN+rVV10_phase": "Of the 84 bonds that its middle has as cut, it has broken 0, and it has made 0 new. As vectors they lie 0.06 Å from the crystal's. The coordination there is 6.9. So it keeps its phase. It is only metastable, as another film that was found lies 0.45 eV a cell (19 meV per cation) lower in r²SCAN+rVV10, at the same lattice. Of the 84 bonds that that one's middle has as cut, it has broken 8, and it has made 4 new. As vectors they lie 0.61 Å from the crystal's. The coordination there is 6.9. So it has left its phase, as it was cut. Of the compound's crystals that we calculated, each turned and strained to fit, the nearest to its middle is antipolar orthorhombic (Pbca), with the atoms a root-mean-square 0.44 Å off, and the next is rhombohedral (R3), at 0.55 Å. That is no close fit.", "energies": {"about": "The film's energy over that of its crystal, for the area of its two faces, so it's their mean.", "surface_energy_J_per_m2": {"r²SCAN+rVV10": 2.228, "r²SCAN": 1.952, "PBEsol": 1.812, "LDA": 2.034, "one-shot HSE06": 1.76, "spread_as_percent_of_the_main_value": 21}, "the_compound's_usual_phase": "monoclinic (P2₁/c)", "the_film's_energy_over_that_phase's_crystal_meV_per_cation": {"r²SCAN+rVV10": 606.9, "r²SCAN": 554.8, "PBEsol": 516.4, "LDA": 561.1, "one-shot HSE06": 517.4}, "its_own_crystal's_part_of_that_meV_per_cation": {"r²SCAN+rVV10": 24.0, "r²SCAN": 44.1, "PBEsol": 42.3, "LDA": 28.9, "one-shot HSE06": 56.9}}, "r²SCAN+rVV10_stress": {"about": "The film's stress beyond its crystal's, as the mean of its two faces. It's positive where a face would shrink, and x is along the cell's first axis.", "surface_stress_N_per_m": {"xx": -2.3, "yy": -4.56, "xy": 0.0}}, "levels_eV": {"the_top's_vacuum_over_the_bottom's": {"r²SCAN+rVV10": 0.0, "r²SCAN": 0.0, "PBEsol": 0.0, "LDA": 0.0}, "about_the_edges": "Against the vacuum beside each face. The film's own edges are its last filled and first empty levels, wherever in the film they lie. The crystal's edges are those of the bulk, placed by the mean potential at the middle layers' cations, so they leave out surface states and confinement.", "the_film's_own_edges": {"r²SCAN+rVV10": {"top": {"ionisation_energy": 8.32, "electron_affinity": 4.33}, "bottom": {"ionisation_energy": 8.32, "electron_affinity": 4.33}, "gap": 3.99}, "one-shot HSE06": {"top": {"ionisation_energy": 9.09, "electron_affinity": 3.83}, "bottom": {"ionisation_energy": 9.09, "electron_affinity": 3.83}, "gap": 5.26}}, "the_crystal's_edges": {"r²SCAN+rVV10": {"top": {"ionisation_energy": 9.29, "electron_affinity": 4.37}, "bottom": {"ionisation_energy": 9.29, "electron_affinity": 4.37}, "gap": 4.92}, "one-shot HSE06": {"top": {"ionisation_energy": 10.05, "electron_affinity": 3.87}, "bottom": {"ionisation_energy": 10.05, "electron_affinity": 3.87}, "gap": 6.18}}}, "r²SCAN+rVV10_structure": {"about": "Coordinations are Hoppe's effective ones, with their weighted bond lengths. An anion's charge is Bader's, with its hydrogens'. A face's anions are those down to 1.2 Å under its outer layer of cations.", "space_group_within_0.05_A": "Pca2_1", "its_cut_leaves_two_like_faces": true, "the_crystal": {"coordination": 6.9, "bond_A": 2.132, "bader_charge_e": 2.66, "anions": ["8 O on 3 cations at 2.10 Å, -1.32 e", "8 O on 4 cations at 2.17 Å, -1.34 e"]}, "layers_of_cations_from_the_top": {"coordination": [5.2, 6.7, 6.9, 6.9, 6.7, 5.2], "bond_A": [2.047, 2.123, 2.131, 2.131, 2.123, 2.047], "bader_charge_e": [2.57, 2.65, 2.66, 2.66, 2.65, 2.57]}, "spacings_between_them_A": [2.498, 2.621, 2.614, 2.621, 2.498], "their_changes_from_the_crystal's_percent": [-4.2, 0.5, 0.2, 0.5, -4.2], "each_face's_anions_and_any_foreign_ones_inside": {"top": ["4 O on 2 cations at 1.95 Å, -1.21 e", "2 O on 3 cations at 2.08 Å, -1.32 e", "2 O on 4 cations at 2.25 Å, -1.37 e"], "bottom": ["4 O on 2 cations at 1.95 Å, -1.21 e", "2 O on 3 cations at 2.08 Å, -1.32 e", "2 O on 4 cations at 2.25 Å, -1.37 e"]}, "cell_A": [[5.042, 0.0, 0.0], [0.0, 9.976, 0.0], [0.0, 0.0, 29.1]], "fractional_positions": {"O": "0.9882 0.4887 0.7598; 0.5111 0.9887 0.7598; 0.5210 0.7140 0.7574; 0.9787 0.2140 0.7574; 0.4335 0.2163 0.6990; 0.0660 0.7163 0.6990; 0.0233 0.9805 0.6857; 0.4761 0.4805 0.6857; 0.9731 0.4830 0.6714; 0.5264 0.9830 0.6713; 0.5686 0.7342 0.6652; 0.9309 0.2342 0.6652; 0.1258 0.7881 0.6108; 0.3736 0.2881 0.6108; 0.9937 0.5223 0.5896; 0.5056 0.0222 0.5896; 0.0053 0.0262 0.5893; 0.4941 0.5262 0.5893; 0.6294 0.7874 0.5689; 0.8699 0.2874 0.5689; 0.1291 0.7101 0.5219; 0.3702 0.2101 0.5219; 0.5017 0.4756 0.5032; 0.9975 0.9756 0.5032; 0.4976 0.9756 0.4969; 0.0017 0.4756 0.4969; 0.8702 0.2101 0.4781; 0.6291 0.7100 0.4781; 0.3699 0.2873 0.4311; 0.1292 0.7872 0.4311; 0.9940 0.5260 0.4107; 0.5052 0.0260 0.4107; 0.0056 0.0221 0.4104; 0.4936 0.5221 0.4104; 0.8734 0.2879 0.3892; 0.6257 0.7879 0.3892; 0.4307 0.2338 0.3348; 0.0683 0.7338 0.3348; 0.0260 0.9827 0.3287; 0.4729 0.4827 0.3287; 0.9759 0.4801 0.3143; 0.5231 0.9801 0.3143; 0.5655 0.7159 0.3010; 0.9334 0.2159 0.3010; 0.0200 0.7132 0.2427; 0.4790 0.2132 0.2427; 0.0114 0.9879 0.2402; 0.4872 0.4878 0.2402", "Hf": "0.7396 0.1019 0.7227; 0.7599 0.6019 0.7226; 0.1460 0.3512 0.7190; 0.3535 0.8512 0.7190; 0.2549 0.1131 0.6427; 0.2445 0.6131 0.6427; 0.7298 0.3832 0.6273; 0.7695 0.8832 0.6273; 0.2415 0.3851 0.5514; 0.2578 0.8851 0.5514; 0.7438 0.1148 0.5384; 0.7555 0.6148 0.5384; 0.2554 0.6147 0.4616; 0.2437 0.1147 0.4616; 0.7415 0.3850 0.4486; 0.7577 0.8850 0.4486; 0.2297 0.3829 0.3727; 0.2694 0.8829 0.3727; 0.7442 0.6129 0.3573; 0.7548 0.1129 0.3573; 0.8533 0.8507 0.2810; 0.6456 0.3507 0.2810; 0.2595 0.6014 0.2774; 0.2394 0.1013 0.2774"}}, "notes_on_the_results": {"doubts": ["No barrier towards the lower film was calculated, so this one may only rest on a shoulder on the way there."]}, "run_times": ["a crystal's r²SCAN+rVV10 relaxation in VASP, with steps from PET-MAD, 3 runs (12 to 24 atoms): 415 to 482 s each on 16 vCPUs (AMD EPYC).", "a search of the faces with the learned potential PET-MAD, 6 runs (72 atoms): 266 to 1,153 s each on 16 vCPUs (AMD EPYC, Intel Xeon).", "a film's r²SCAN+rVV10 relaxation in VASP, with steps from PET-MAD, 4 runs (72 atoms): 601 to 917 s each on 16 vCPUs (AMD EPYC).", "relaxations with the learned potential PET-MAD, 3 runs (72 atoms): 45 to 70 s each on 8 vCPUs (AMD EPYC, Intel Xeon).", "a film's single points in VASP, in r²SCAN+rVV10, r²SCAN, PBEsol and the LDA, with Bader's charges by critic2 (72 atoms): 1,761 s on 16 vCPUs (AMD EPYC).", "a film's one-shot HSE06 single point in VASP, after one in r²SCAN+rVV10 (72 atoms): 1,188 s on 32 vCPUs (AMD EPYC).", "a crystal's single points in VASP, in r²SCAN+rVV10, r²SCAN, PBEsol and the LDA, with Bader's charges by critic2 (24 atoms): 332 s on 8 vCPUs (AMD EPYC).", "a crystal's one-shot HSE06 single point in VASP, after one in r²SCAN+rVV10, 2 runs (24 atoms): 238 to 367 s each on 16 vCPUs (AMD EPYC).", "a crystal's single points in VASP, in r²SCAN+rVV10, r²SCAN, PBEsol and the LDA, with Bader's charges by critic2, 2 runs (12 to 24 atoms): 176 to 325 s each on 16 vCPUs (AMD EPYC).", "a crystal's one-shot HSE06 single point in VASP, after one in r²SCAN+rVV10 (12 atoms): 135 s on 8 vCPUs (AMD EPYC).", "a crystal's r²SCAN+rVV10 relaxation in VASP, with steps from PET-MAD, 6 runs (12 atoms): 264 to 519 s each on 8 vCPUs (AMD EPYC)."]}